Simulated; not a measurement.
{"formula": "Pd3AuSn2Sb6", "space_group": "R-3", "property": "relaxed structure and formation energy", "method": {"name": "r²SCAN", "program": "dft", "known_error": "On compounds other than oxides and halides in our tests, it missed measured formation enthalpies by 0.06 eV per atom and volumes by 1.6% on average. Its competing phases and elements may have used any of our builds. Put on one zero, their energies agreed within 0.13 meV per atom in nine of ten, but about one magnetic run in fifty ended in another state."}, "notes": ["A learned potential took the relaxation's first steps, and DFT finished it. No distortion of lower symmetry was looked for, except any that an order of spins or orbitals brings, so the crystal may be unstable against one.", "The values with spin–orbit coupling rest on a further run, with no atom moved. All the others leave it out.", "The hull is built from a list of measured and predicted phases of these elements, in the same method. Most of those were relaxed by a learned potential and then loosely by DFT, which in a few left the potential's cell as it was.", "In our tests the cohesive energies of 22 transition metals missed by 0.4 eV per atom on average, and a compound carries its elements' errors in proportion.", "The states at the Fermi level are averaged over about 0.1 eV.", "The formation energy is relative to fcc Pd (ferromagnetic in r²SCAN, unlike the real metal; the moments lower that metal by about 10 meV per Pd atom), fcc Au, grey Sn and rhombohedral Sb.", "Our list of phases has no other structure of this formula, so none was compared.", "r²SCAN puts grey tin, the reference for Sn, about 0.1 eV per atom too far below white tin, the metal (against the real difference in Mehl et al., arXiv:2010.07168). So a metal's formation energy can be about 0.1 eV too high for each Sn atom, as our fit to measured intermetallics also finds, with a wide scatter. That changes its energy above the hull only where elemental Sn is a competing phase."], "values": {"formation_energy_eV_per_atom": -0.242, "energy_above_hull_meV_per_atom": 45, "cohesive_energy_eV_per_atom": 3.37, "band_gap_eV": 0.0, "states_at_fermi_level_per_eV_per_atom": 0.53, "unenhanced_sommerfeld_coefficient_mJ_per_K2_per_mol_of_atoms": 1.24, "density_g_per_cm3": 8.65, "volume_Å3_per_atom": 23.73, "magnetic_order": "none", "formation_energy_with_spin_orbit_eV_per_atom": -0.244, "band_gap_with_spin_orbit_eV": 0.0, "states_at_fermi_level_with_spin_orbit_per_eV_per_atom": 0.53, "dimensions_of_bonding": 3, "is_polar": false, "nearest_neighbours_Å": {"Pd–Sb": 2.68, "Pd–Sn": 2.72, "Au–Sb": 2.79}, "neighbours": {"Pd": "4 Sb (2 at 2.68 and 2 at 2.71 Å) and 2 Sn at 2.72 Å", "Au": "6 Sb at 2.79 Å [octahedron, angles 85 to 95°]", "Sn": "3 Pd at 2.72 Å and 1 Sn at 2.91 Å", "Sb": "2 Pd at 2.68 and 2.71 Å, 1 Au at 2.79 Å and 1 Sb at 2.85 Å"}, "shortest_distances_of_other_pairs_Å": {"Sn–Sb": 3.65}, "lowest_mixture_of_other_formulas": [{"formula": "PdSb2", "space_group": "Pa-3", "share_of_atoms": 0.5, "formation_energy_eV_per_atom": -0.344, "structure_is_from": "the Materials Project"}, {"formula": "AuSnSb", "space_group": "Pbca", "share_of_atoms": 0.25, "formation_energy_eV_per_atom": -0.113, "structure_is_by_analogy": true}, {"formula": "PdSnSb", "space_group": "P2_1/c", "share_of_atoms": 0.25, "formation_energy_eV_per_atom": -0.347, "structure_is_by_analogy": true}], "energy_above_that_mixture_meV_per_atom": 45}, "structure": {"cell": {"a": 9.31, "c": 11.381}, "sites": [["Pd", "9d", 0.5, 0, 0.5], ["Au", "3b", 0, 0, 0.5], ["Sn", "6c", 0, 0, 0.1277], ["Sb", "18f", 0.0019, 0.2559, 0.6289]], "relaxed_in": "r²SCAN", "before_relaxation": {"source": "a calculated one, made by putting other elements into a structure from the Materials Project or the Crystallography Open Database and relaxing it with the learned potential PET-OMat", "space_group": "R-3", "cell": {"a": 9.373, "c": 11.516}, "sites": [["Pd", "9d", 0.5, 0, 0.5], ["Au", "3b", 0, 0, 0.5], ["Sn", "6c", 0, 0, 0.1289], ["Sb", "18f", 0.0026, 0.2567, 0.6288]]}}, "notes_on_the_results": {"notes": ["No lower state came from starting with parallel spins."]}, "run_times": {"relaxation_and_ground_state": ["r²SCAN single point, 4 runs (12 atoms): from 14 s (108 k-points, light settings) to 27 s (108 k-points, spin-polarised, light settings) on 4 vCPUs (Intel Xeon), summing to 85 s.", "r²SCAN single point (12 atoms, 324 k-points): 18 s on 16 vCPUs (Intel Xeon).", "r²SCAN relaxation (12 atoms, 128 k-points, 5 steps): 14 s on 16 vCPUs (Intel Xeon).", "r²SCAN single point with band energies (12 atoms, 196 k-points, bands at 136 k-points): 20 s on 16 vCPUs (Intel Xeon).", "r²SCAN single point with density of states (12 atoms, 81 k-points, 648-point k-mesh for the density of states): 33 s on 16 vCPUs (Intel Xeon).", "r²SCAN+SOC single point with density of states (12 atoms, 81 k-points, 648-point k-mesh for the density of states): 53 s on 16 vCPUs (Intel Xeon).", "Together these used 42 vCPU-minutes."]}}